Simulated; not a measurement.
{"formula": "Ba4Ti3O10", "space_group": "Fmm2", "property": "lattice thermal conductivity", "of": {"temperature_K": 600}, "method": {"name": "the phonons' Boltzmann equation with three-phonon, four-phonon and isotope scattering, and wave-like tunnelling between branches, on forces from r²SCAN", "program": "The DFT code, phono3py 4.13 and FourPhonon 1.3, with our own scripts for the force constants", "known_error": "In our tests near 300 K, some in PBEsol, crystals that were too anharmonic for this method or had imaginary modes came out at 0.3 to 4 times the measured value."}, "notes": ["The crystal is taken as perfectly ordered, and any mixing of its elements on one kind of site, as in a solid solution, would usually lower the conductivity, and greatly if their masses differ widely.", "An element's sites are numbered in the order in which the structure lists them.", "Wavevectors q are in the reciprocal axes of the conventional cell.", "The remaining notes are on the crystal's structure and ground state.", "The gap in r²SCAN is typically 20 to 30% too narrow, by our tests."], "caution": "Some of these results are doubtful; see the notes after them.", "values": {"conductivity_W_per_m_K": null}, "structure": {"cell": {"a": 5.701, "b": 29.168, "c": 5.722}, "sites": [["Ba", "8c", 0, 0.0677, 0], ["Ba", "8c", 0, 0.2016, 0.0016], ["Ti", "4a", 0, 0, 0.4855], ["Ti", "8c", 0, 0.1374, 0.4879], ["O", "8c", 0, 0.068, 0.5158], ["O", "8c", 0, 0.2036, 0.5152], ["O", "8d", 0.244, 0, 0.2691], ["O", "16e", 0.2446, 0.1369, 0.2669]], "relaxed_in": "r²SCAN", "starting_structure": "a calculated one from the Materials Project"}, "ground_state": {"method": "r²SCAN", "program": "dft", "energy_above_hull_meV_per_atom": 3, "magnetic_order": "none"}, "notes_on_the_results": {"notes": ["The conductivity isn't settled, since at 600 K the calculated widths of its phonons are on average 9.6% of their frequencies, and we trust this perturbation theory only up to 8%. The fitted force constants give no imaginary phonon.", "The solution itself came to 2.09 W/(m K), as a mean over directions. That and the figures below may be far off, and count as no values. In our tests, crystals that were too anharmonic mostly came out at 0.4 to 0.9 times their measured conductivities, but CuI at 4 times. The force constants were fitted to the forces in 82 randomly displaced supercells, with Born charges found by perturbation theory with r²SCAN.", "By direction, the solution came to 2.37 W/(m K) along a, 1.71 along b and 2.19 along c.", "The heat capacity is 2.80 MJ/(m³ K). In displacements as large as classical thermal motion's, the cubic forces are 21% of the harmonic ones. The strongest bonds set that figure, which says little of a loosely held atom. Over all the modes, most of which carry little heat, the phonons' widths are on average 9.6% of their frequencies. Four-phonon collisions make 13% of the scattering of those that carry the heat.", "Half of the heat is carried by phonons below 55 cm⁻¹, and nine tenths below 333, in a spectrum that reaches 769. Half is carried by free paths of over 10 nm, in modes that hold 0.49% of the heat capacity. Half is carried by phonons that are faster than 2.9 km/s, and half by those that live longer than 3.5 ps. These medians follow whichever modes still carry the heat, so more scattering can raise them.", "By frequency, in steps of 50 cm⁻¹ from zero, the shares of the heat are 38, 34, 8, 2, 4, 3, 3 and 4%, with 4% above 400. By branch, counted from the lowest at each wavevector, the first 6 carry 19, 26, 17, 4, 3 and 2%, and the other 45 together 29%.", "These are the 8 modes with the largest shares of the heat on this mesh of 588 wavevectors, each with its number of equivalent wavevectors, its frequency, speed and lifetime, and their joint share: branch 1 at q = (0, 1/3, 0), ×2, 11 cm⁻¹, 2.9 km/s, 150 ps, 4.1%; branch 2 at q = (1/7, 1/3, 1/7), ×8, 48 cm⁻¹, 3.4 km/s, 11 ps, 3.5%; branch 2 at q = (0, 0, 1/7), ×2, 28 cm⁻¹, 3.5 km/s, 24 ps, 3.2%; branch 2 at q = (0, 1/3, 0), ×2, 11 cm⁻¹, 3.1 km/s, 91 ps, 3.0%; branch 3 at q = (1/7, 1/3, 0), ×4, 52 cm⁻¹, 5.1 km/s, 6.5 ps, 3.0%; branch 2 at q = (1/7, 0, 0), ×2, 28 cm⁻¹, 3.5 km/s, 22 ps, 2.9%; branch 3 at q = (0, 1/3, 1/7), ×4, 53 cm⁻¹, 4.9 km/s, 6.2 ps, 2.6%; branch 3 at q = (0, 0, 1/7), ×2, 51 cm⁻¹, 5.8 km/s, 6.6 ps, 2.3%. The modes nearest Γ also stand for the longer waves that the mesh misses, so their shares, and those of the lowest frequencies, depend on the mesh.", "It would be 11% higher without four-phonon scattering, the same with one isotope of each element, and 1% lower by relaxation times, which treat every collision as resisting the flow. Tunnelling between modes gives 37% of it, or 0.78 W/(m K), which is left out of the shares of the heat above. Our own correction for the longest sound waves, which phono3py's mesh samples poorly, gives 6% of the conductivity. In grains of 100 nm, whose walls scatter every phonon, it is 1.83 W/(m K), or 88% as much. Of the heat in those grains, tunnelling aside, half is carried below 66 cm⁻¹ and nine tenths below 354, and the lowest three branches carry 54%. With the bulk crystal's tunnelling, the conductivity within such a grain is 2.10 W/(m K) along a, 1.42 along b and 1.96 along c. Tunnelling isn't calculated again for the mean values without four-phonon scattering, with one isotope of each element and in grains, but is held at 0.78 W/(m K).", "By the fitted force constants, the lowest optical mode at Γ is 65 cm⁻¹, moving the atoms mostly along c, with 74% of its kinetic energy on Ba (54% on Ba2 and 20% on Ba1), 14% on Ti (14% on Ti2) and 12% on O; and the lowest mode of the waves that double the cell, at the zone-boundary point q = (0, 1, 0), is 26 cm⁻¹, moving the atoms mostly along a, with 62% of its kinetic energy on Ba (43% on Ba1 and 19% on Ba2), 20% on O and 18% on Ti (11% on Ti2). Under 40 cm⁻¹ the fit can be off by tens of cm⁻¹, and can hide a weak instability.", "At 600 K its phonons are strongly damped. Heat then also shifts their frequencies, which is left out, and can change the value by a third or more.", "A separate calculation of its harmonic spectrum, by frozen waves, found no imaginary mode at its own wavevectors."]}, "run_times": {"this_property": ["Drawing of randomly displaced supercells: 2 s on 4 vCPUs (Intel Xeon).", "r²SCAN single point, 70 runs: from 9 s (68 atoms, 4 k-points) to 30 s (85 atoms, 2×2×2 k-mesh) on 16 vCPUs (AMD EPYC), summing to 15 min.", "r²SCAN single point, 16 runs (51 atoms): from 18 s (3 k-points) to 30 s (6 k-points) on 4 vCPUs (AMD EPYC), summing to 7.0 min.", "r²SCAN DFPT permittivity and Born charges with their ground state (17 atoms, 60 k-points, further k-points of its own for the field's response): 18 s on 16 vCPUs (AMD EPYC).", "phono3py and FourPhonon, phonon Boltzmann transport with three-phonon scattering and randomly sampled four-phonon processes, after a fit of force constants to given forces (17 atoms, 588 three-phonon q-points): 7.4 min on 16 vCPUs (AMD EPYC).", "Together these used 6.6 vCPU-hours."]}}